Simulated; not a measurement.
{"material": "I4/mcm Pt₃Ge(112) on P2₁3 CoSi(110)", "family": "joints between two conductors", "design": {"substrate": "CoSi", "film": "Pt3Ge", "fit": 1}, "method": "One abrupt interface between two stoichiometric slabs in vacuum, at 0 K, with the film strained to the substrate. Indices are on the axes of each space group's standard setting. Each crystal was relaxed beforehand in r²SCAN+rVV10 in VASP. The learned potential PET-MAD ranked its faces and endings, and with D3 chose the arrangement, and but for magnetic metals and some other magnets set the film's thinning and inner displacements and each slab's far face, which DFT holds as they are. r²SCAN+rVV10 in our DFT code (PAW, 480 eV, dipole correction) relaxed up to 6 Å on each side of the interface, and the same atoms of each slab alone, for up to three pairs of endings. The values are those of the pair with the highest work of separation less the cost of its two cuts, which is the potential's less what the bare slabs gain in DFT.", "check_against_measurements": {"summary": "The works were compared with published values for 30 pairs. The 6 pairs of solid elements, whose values rest on estimated surface energies, were 0.27 J/m² off (root mean square), but the 24 of a metal on a carbide, nitride or boride, mostly measured as liquid drops and then raised by 28% (the median by which the solid metals' calculated surface energies exceed their liquids' measured surface tensions), were 1.3 J/m² too high on average, and their differences hardly beat predicting none (1.15 against 1.26 J/m²). The work functions of 41 faces, nearly all of elements, were 0.31 eV off, and 0.11 eV too low on average. Works between other compounds, and the distance, are unchecked. About a fifth of the library was added after this comparison: most of its magnets, ordered alloys and semimetals, every crystal of over 24 atoms, and those with Pr, Nd or a noble gas.", "properties": {"work of separation": {"bar": "missed, with an error in a change of 1.18 J/m², against a bar of 0.45 and 1.44 for predicting no change", "least_change_taken_as_resolved": "1.45 J/m²"}, "contact potential": {"bar": "missed, with an error in a change of 0.41 eV, against a bar of 0.30 and 0.82 for predicting no change", "least_change_taken_as_resolved": "0.45 eV"}}}, "warnings": ["Nothing tests how far the two crystals would react in time, or whether this interface could be grown. Other faces, endings or oxygen contents can give very different values."], "caution": "Some of these results are doubtful; see the notes after them.", "substrate": {"formula": "CoSi", "space_group": "P2_13", "lattice_lengths_A": [4.376, 4.376, 4.376], "face": "(110)", "cells_in_the_ending": 1, "outer_planes_before_relaxing": "Si, CoSi at 0.6 Å, Co₂ at 1.4 Å, CoSi at 2.1 Å", "on_the_relaxed_bare_face": "each element's outermost atom lies at a depth of 0.0 Å for Si and 0.6 Å for Co", "bare_work_function_eV": 5.1}, "film": {"formula": "Pt3Ge", "space_group": "I4/mcm", "lattice_lengths_A": [5.519, 5.519, 7.98], "face": "(112)", "cells_in_the_ending": 1, "outer_planes_before_relaxing": "Ge, Pt at 0.3 Å, Pt₄ at 1.4 Å, Pt at 2.5 Å (the cut goes through a plane of Ge₂, and leaves it partly filled, with Ge)", "on_the_relaxed_bare_face": "each element's outermost atom lies at a depth of 0.0 Å for Ge and 0.9 Å for Pt", "note": "The lattice lengths are the unstrained crystal's, and the bare levels the strained film's.", "bare_work_function_eV": 5.18}, "fit": "2 cells of Pt₃Ge(112) on 3 of CoSi(110), with [1-10] along [1-11], in 81.2 Å² and 176 atoms; the film is strained by −2.9% and −4.0% in the plane and +6.9% along its normal", "values": {"work_of_separation_J_per_m2": 3.59, "shortest_distance_across_A": 2.3, "contact_potential_eV": 0.08}, "standard_errors": {"work_of_separation_J_per_m2": 0.07, "contact_potential_eV": 0.07, "shortest_distance_across_A": 0.02}, "definitions": {"work_of_separation_J_per_m2": "The energy to part the interface into two relaxed slabs, with the film still strained.", "shortest_distance_across_A": "The shortest distance between an atom of the substrate and one of the film.", "contact_potential_eV": "The film's work function less the substrate's, on the bare faces that join.", "standard_errors": "Rough allowances for tied endings, a field in a slab, charge in r²SCAN's bands or a semimetal's gap on the k-mesh. They aren't statistical, and leave out the method's own error."}, "search": ["the learned potential PET-MAD, with D3's dispersion, relaxed 64 placings of 3 pairs of endings, and has a work of separation of 3.85 J/m² for this one", "CoSi ends, before relaxing and in one cell of its face, in Si, CoSi at 0.6 Å, Co₂ at 1.4 Å, CoSi at 2.1 Å", "Pt₃Ge ends, before relaxing and in one cell of its face, in Ge, Pt at 0.3 Å, Pt₄ at 1.4 Å, Pt at 2.5 Å (the cut goes through a plane of Ge₂, and leaves it partly filled, with Ge)"], "other_endings": ["in the same DFT with Pt₃Ge ending in Pt₂, Pt at 1.1 Å, Ge₂ at 1.4 Å, Pt at 1.7 Å (the cut goes through a plane of Pt₄, and leaves it partly filled, with Pt₂), which ranks 0.05 J/m² behind: contact potential +0.23 eV and work of separation 3.45 J/m², with a bare work function of 5.33 eV for Pt₃Ge and Pt–Si nearest across (its joined cell's furthest atom, of Pt, moved 1.71 Å; less sure, for a rearranged joined cell, a rearranged bare slab and a slab that may have changed form)", "in the same DFT with Pt₃Ge ending in Ge₂, Pt at 0.3 Å, Pt₄ at 1.4 Å, Pt at 2.5 Å, which ranks 1.14 J/m² behind: contact potential −0.23 eV and work of separation 2.52 J/m², with a bare work function of 4.87 eV for Pt₃Ge and Pt–Si nearest across (its joined cell's furthest atom, of Ge, moved 1.58 Å; less sure, for a rearranged joined cell and a slab that may have changed form)", "another pair of endings ties with the first, in this ranking or in the potential's alone, so its values could have come first"], "bonding": "shortest distance across 2.30 Å (Pt–Si, the film's atom first); contacts within 1.17 times their covalent radii and 0.7 Å of both atoms' shortest: Pt–Si 18.5 per nm² at 2.30–2.87 Å, Ge–Co 4.9 per nm² at 2.30–2.40 Å, Pt–Co 14.8 per nm² at 2.57–2.92 Å", "structure": {"cell_A": [[4.376, 6.188, 0.0], [-8.752, 6.188, 0.0], [0.0, 0.0, 40.32]], "symbols": "Si Co Si Co Co Co Si Si Si Co Si Co Co Co Si Si Si Co Si Co Co Co Si Si Si Co Si Co Co Co Si Si Si Co Si Co Co Co Si Si Si Co Si Co Co Co Si Si Si Co Si Co Co Co Si Si Si Co Si Co Co Co Si Si Si Co Si Co Co Co Si Si Si Co Si Co Co Co Si Si Si Co Si Co Co Co Si Si Si Co Si Co Co Co Si Si Ge Pt Pt Pt Pt Pt Pt Ge Ge Pt Pt Pt Pt Pt Pt Ge Ge Pt Pt Pt Pt Pt Pt Ge Ge Pt Pt Pt Pt Pt Pt Ge Ge Pt Pt Pt Pt Pt Pt Ge Ge Pt Pt Pt Pt Pt Pt Ge Ge Pt Pt Pt Pt Pt Pt Ge Ge Pt Pt Pt Pt Pt Pt Ge Ge Pt Pt Pt Pt Pt Pt Ge Ge Pt Pt Pt Pt Pt Pt Ge", "substrate_atoms": 96, "positions_from_the_learned_potential_A": [[-1.73, 6.06, 6.5], [-3.89, 11.71, 7.07], [-2.64, 9.84, 7.06], [-0.49, 9.35, 7.72], [-2.63, 7.71, 7.89], [-6.1, 5.31, 8.63], [-0.4, 7.2, 8.39], [-3.97, 10.84, 9.15], [-1.78, 9.26, 9.51], [-3.91, 8.62, 10.11], [-2.6, 6.78, 10.08], [-0.47, 6.19, 10.75], [-2.65, 10.83, 11.0], [-1.72, 8.39, 11.64], [-4.79, 4.06, 11.63], [-3.97, 7.74, 12.21], [-1.78, 6.19, 12.59], [-3.92, 11.72, 13.17], [-2.6, 9.87, 13.18], [-0.45, 9.28, 13.81], [-2.65, 7.74, 14.04], [-6.12, 5.29, 14.69], [-0.39, 7.16, 14.71], [-3.98, 10.84, 15.3], [-1.74, 9.28, 15.68], [-3.9, 8.64, 16.2], [-2.61, 6.78, 16.22], [-0.44, 6.22, 16.89], [-2.67, 10.78, 17.1], [-1.7, 8.36, 17.72], [-4.98, 4.28, 18.11], [-4.03, 7.85, 18.35], [-6.1, 6.06, 6.5], [0.48, 5.53, 7.07], [1.74, 3.65, 7.06], [-4.86, 9.35, 7.72], [-7.01, 7.71, 7.89], [2.65, 5.31, 8.63], [-4.78, 7.2, 8.39], [0.41, 4.65, 9.15], [-6.16, 9.26, 9.51], [0.47, 2.43, 10.11], [-6.97, 6.78, 10.08], [-4.84, 6.19, 10.75], [1.73, 4.64, 11.0], [-6.1, 8.39, 11.64], [-4.79, 10.25, 11.63], [0.41, 1.55, 12.21], [-6.15, 6.19, 12.59], [0.47, 5.53, 13.16], [1.78, 3.67, 13.18], [-4.84, 9.28, 13.81], [-7.03, 7.73, 14.05], [2.65, 5.29, 14.7], [-4.79, 7.15, 14.7], [0.41, 4.65, 15.28], [-6.16, 9.28, 15.66], [0.47, 2.42, 16.24], [-6.97, 6.73, 16.34], [-4.81, 6.23, 16.85], [1.71, 4.62, 17.09], [-6.11, 8.43, 17.72], [-4.79, 10.28, 17.87], [0.51, 1.58, 18.48], [2.65, 6.06, 6.5], [-3.89, 5.53, 7.07], [-2.64, 3.65, 7.06], [-0.49, 3.16, 7.72], [1.75, 7.71, 7.89], [-1.72, 5.31, 8.63], [-0.4, 1.01, 8.39], [-3.97, 4.65, 9.15], [-1.78, 3.07, 9.51], [0.47, 8.62, 10.11], [1.78, 6.78, 10.08], [3.91, 6.19, 10.75], [-2.65, 4.64, 11.0], [-1.72, 2.2, 11.64], [-0.41, 4.06, 11.63], [0.41, 7.74, 12.21], [2.6, 6.19, 12.59], [-3.91, 5.53, 13.18], [-2.59, 3.67, 13.19], [-0.46, 3.08, 13.82], [1.73, 7.73, 14.06], [-1.71, 5.3, 14.69], [-0.4, 0.95, 14.74], [-3.99, 4.65, 15.32], [-1.77, 3.08, 15.69], [0.48, 8.61, 16.23], [1.82, 6.75, 16.34], [3.94, 6.18, 16.91], [-2.63, 4.68, 17.06], [-1.65, 2.15, 17.75], [-0.42, 4.07, 17.73], [0.5, 7.69, 18.37], [-4.2, 9.41, 33.82], [-4.28, 4.81, 32.83], [-2.26, 9.96, 32.39], [-4.08, 7.38, 32.4], [-0.14, 8.32, 32.39], [-1.82, 5.93, 32.38], [-2.19, 3.34, 31.57], [-4.06, 4.66, 30.5], [-2.08, 7.9, 30.88], [-4.11, 9.34, 30.47], [-2.23, 5.84, 29.35], [-0.18, 8.73, 29.35], [-4.78, 6.87, 29.44], [-6.39, 4.6, 29.44], [-2.62, 8.29, 28.09], [-4.56, 9.65, 28.03], [-6.47, 6.36, 27.69], [-4.06, 4.66, 27.62], [-2.21, 10.41, 26.37], [-4.49, 7.19, 26.37], [-0.33, 8.41, 26.37], [-1.99, 6.09, 26.37], [-2.64, 3.66, 25.12], [-4.53, 5.12, 25.01], [-2.12, 8.14, 24.76], [-4.19, 9.33, 24.65], [-2.34, 5.98, 23.66], [-0.1, 8.77, 23.27], [-4.84, 7.02, 23.38], [-6.34, 4.63, 23.48], [-2.77, 8.55, 22.3], [-4.48, 10.14, 21.53], [-6.41, 6.39, 21.61], [-4.93, 4.48, 21.11], [-2.97, 9.73, 19.55], [-4.19, 7.2, 20.56], [-0.86, 8.04, 20.37], [-2.08, 5.55, 21.07], [-3.11, 3.58, 19.32], [-1.96, 6.21, 18.79], [0.17, 6.31, 33.82], [0.1, 1.72, 32.83], [2.12, 6.86, 32.39], [0.3, 4.29, 32.4], [-4.51, 11.41, 32.39], [-6.2, 9.03, 32.38], [-6.57, 6.43, 31.57], [0.32, 1.57, 30.5], [2.29, 4.81, 30.88], [0.27, 6.24, 30.47], [-6.61, 8.93, 29.35], [-4.56, 11.83, 29.35], [-0.4, 3.78, 29.44], [-2.01, 1.51, 29.44], [1.75, 5.19, 28.09], [-0.18, 6.56, 28.03], [-2.09, 3.27, 27.69], [0.31, 1.56, 27.62], [2.17, 7.31, 26.37], [-0.12, 4.1, 26.37], [-4.71, 11.51, 26.37], [-6.37, 9.18, 26.37], [-7.01, 6.75, 25.12], [-0.14, 2.17, 24.85], [2.24, 4.81, 24.67], [0.29, 6.2, 24.64], [-6.82, 8.88, 23.41], [-4.5, 11.74, 23.46], [-0.53, 3.91, 22.89], [2.4, 7.57, 23.4], [1.93, 5.02, 21.97], [-0.06, 6.49, 22.15], [-2.62, 3.23, 21.77], [0.23, 1.35, 21.72], [1.9, 7.22, 20.3], [-0.35, 3.33, 19.97], [4.08, 5.78, 19.64], [-6.39, 8.87, 20.42], [-6.28, 6.16, 19.09], [1.61, 4.88, 19.42]], "relaxed_positions_A": [[-1.73, 6.06, 6.5], [-3.89, 11.71, 7.07], [-2.64, 9.84, 7.06], [-0.49, 9.35, 7.72], [-2.63, 7.71, 7.89], [-6.1, 5.31, 8.63], [-0.4, 7.2, 8.39], [-3.97, 10.84, 9.15], [-1.78, 9.26, 9.51], [-3.91, 8.62, 10.11], [-2.6, 6.78, 10.08], [-0.47, 6.19, 10.75], [-2.65, 10.83, 11.0], [-1.72, 8.39, 11.64], [-4.79, 4.06, 11.63], [-3.97, 7.74, 12.21], [-1.78, 6.19, 12.59], [-3.92, 11.73, 13.18], [-2.6, 9.86, 13.19], [-0.46, 9.29, 13.82], [-2.64, 7.74, 14.07], [-6.12, 5.3, 14.73], [-0.39, 7.17, 14.73], [-3.99, 10.86, 15.32], [-1.75, 9.28, 15.7], [-3.91, 8.65, 16.24], [-2.61, 6.78, 16.24], [-0.42, 6.22, 16.93], [-2.68, 10.77, 17.13], [-1.7, 8.34, 17.78], [-4.9, 4.22, 17.98], [-4.01, 7.84, 18.36], [-6.1, 6.06, 6.5], [0.48, 5.53, 7.07], [1.74, 3.65, 7.06], [-4.86, 9.35, 7.72], [-7.01, 7.71, 7.89], [2.65, 5.31, 8.63], [-4.78, 7.2, 8.39], [0.41, 4.65, 9.15], [-6.16, 9.26, 9.51], [0.47, 2.43, 10.11], [-6.97, 6.78, 10.08], [-4.84, 6.19, 10.75], [1.73, 4.64, 11.0], [-6.1, 8.39, 11.64], [-4.79, 10.25, 11.63], [0.41, 1.55, 12.21], [-6.15, 6.19, 12.59], [0.46, 5.55, 13.17], [1.77, 3.67, 13.19], [-4.84, 9.28, 13.81], [-7.04, 7.73, 14.08], [2.64, 5.3, 14.72], [-4.79, 7.16, 14.72], [0.41, 4.66, 15.28], [-6.16, 9.27, 15.67], [0.47, 2.44, 16.32], [-6.96, 6.75, 16.35], [-4.81, 6.25, 16.87], [1.71, 4.63, 17.11], [-6.11, 8.46, 17.75], [-4.78, 10.3, 17.88], [0.5, 1.63, 18.54], [2.65, 6.06, 6.5], [-3.89, 5.53, 7.07], [-2.64, 3.65, 7.06], [-0.49, 3.16, 7.72], [1.75, 7.71, 7.89], [-1.72, 5.31, 8.63], [-0.4, 1.01, 8.39], [-3.97, 4.65, 9.15], [-1.78, 3.07, 9.51], [0.47, 8.62, 10.11], [1.78, 6.78, 10.08], [3.91, 6.19, 10.75], [-2.65, 4.64, 11.0], [-1.72, 2.2, 11.64], [-0.41, 4.06, 11.63], [0.41, 7.74, 12.21], [2.6, 6.19, 12.59], [-3.92, 5.54, 13.18], [-2.6, 3.67, 13.2], [-0.45, 3.09, 13.84], [1.74, 7.74, 14.09], [-1.71, 5.3, 14.73], [-0.4, 0.97, 14.76], [-4.0, 4.66, 15.32], [-1.77, 3.09, 15.7], [0.46, 8.64, 16.28], [1.82, 6.78, 16.35], [3.93, 6.22, 16.95], [-2.66, 4.67, 17.1], [-1.67, 2.21, 17.8], [-0.41, 4.1, 17.8], [0.5, 7.75, 18.41], [-4.28, 9.3, 33.84], [-4.35, 4.7, 32.85], [-2.33, 9.85, 32.42], [-4.15, 7.27, 32.42], [-0.21, 8.21, 32.41], [-1.9, 5.82, 32.41], [-2.27, 3.23, 31.59], [-4.13, 4.55, 30.53], [-2.16, 7.79, 30.9], [-4.18, 9.23, 30.49], [-2.31, 5.73, 29.37], [-0.26, 8.62, 29.37], [-4.85, 6.76, 29.46], [-6.46, 4.49, 29.46], [-2.7, 8.18, 28.12], [-4.63, 9.54, 28.05], [-6.54, 6.25, 27.71], [-4.14, 4.55, 27.64], [-2.28, 10.3, 26.39], [-4.57, 7.08, 26.39], [-0.41, 8.3, 26.39], [-2.07, 5.98, 26.39], [-2.71, 3.55, 25.14], [-4.63, 5.0, 25.04], [-2.2, 7.97, 24.77], [-4.25, 9.21, 24.65], [-2.43, 5.79, 23.67], [-0.18, 8.68, 23.36], [-4.92, 6.86, 23.35], [-6.48, 4.47, 23.51], [-2.75, 8.32, 22.28], [-4.55, 9.87, 21.65], [-6.58, 6.14, 21.6], [-4.51, 4.63, 21.59], [-3.06, 9.72, 19.6], [-4.3, 7.14, 20.54], [-0.78, 8.23, 20.41], [-1.96, 5.71, 21.08], [-3.13, 3.67, 19.42], [-1.9, 6.2, 18.79], [0.1, 6.2, 33.84], [0.03, 1.61, 32.85], [2.04, 6.75, 32.42], [0.22, 4.18, 32.42], [-4.59, 11.3, 32.41], [-6.27, 8.92, 32.41], [-6.64, 6.32, 31.59], [0.24, 1.46, 30.53], [2.22, 4.7, 30.9], [0.19, 6.13, 30.49], [-6.68, 8.82, 29.37], [-4.64, 11.72, 29.37], [-0.48, 3.67, 29.46], [-2.08, 1.4, 29.46], [1.68, 5.08, 28.12], [-0.26, 6.45, 28.05], [-2.17, 3.16, 27.71], [0.24, 1.45, 27.64], [2.09, 7.2, 26.39], [-0.19, 3.99, 26.39], [-4.78, 11.4, 26.39], [-6.44, 9.07, 26.39], [-7.09, 6.64, 25.14], [-0.21, 2.01, 24.93], [2.17, 4.74, 24.72], [0.2, 6.11, 24.64], [-6.78, 8.81, 23.43], [-4.59, 11.65, 23.43], [-0.48, 3.85, 23.09], [2.32, 7.49, 23.43], [1.9, 4.89, 21.88], [0.09, 6.54, 22.11], [-2.48, 3.23, 21.87], [0.19, 1.34, 21.79], [1.93, 7.23, 20.3], [-0.36, 3.44, 20.1], [4.1, 5.81, 19.67], [-6.52, 8.71, 20.35], [-6.33, 6.11, 19.08], [1.67, 4.85, 19.4]], "largest_force_eV_per_A": 0.049}, "notes_on_the_results": {"warnings": ["The joined cell has rearranged, moving an atom of Ge in Pt₃Ge by 1.8 Å, and another search could end elsewhere.", "In the joined cell, through much of the slab of Pt₃Ge, some distances between neighbours have changed by about 0.4 Å beyond any strain, so it may no longer have the structure that is named."]}, "run_times": ["structure search with the learned potential PET-MAD and D3 (176 atoms): 737 s on 16 vCPUs (AMD EPYC).", "r²SCAN+rVV10 relaxation of a slab in our DFT code, 7 runs (80 to 176 atoms): 104 to 1,099 s each on 16 vCPUs (AMD EPYC, Intel Xeon).", "r²SCAN+rVV10 single point of a slab in our DFT code, 7 runs (80 to 176 atoms): 118 to 896 s each on 16 vCPUs (AMD EPYC, Intel Xeon)."]}